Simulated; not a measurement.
{"material": "amorphous SrO on GaN", "family": "amorphous insulators on GaN and silicon carbide", "design": {"channel": "GaN", "host": "Sr", "guest": null, "share": 0.2, "nitrogen": 0}, "what": "one cell of amorphous SrO", "formula": "Sr50O50", "method": "Quenched from the melt with the learned potential PET-MAD, which also gave the vibrations, and relaxed with its cell in r²SCAN (our DFT code). The gap with vibrations is from one snapshot, so its difference from the gap at rest is noisy. A gap is at Γ. It passes over one filled level for every 20 anions, and up to as many empty ones that are spread over fewer than ten atoms. Our DFT code is version 0.2.0, and VASP is version 6.6.1, in our patched build r10. PET-MAD gives forces in two ways, as the gradient of its energy and by a quicker direct prediction, which needn't agree with it. This cell was quenched with the gradient, and the glasses in the method's own check against measurements with the direct forces. The optical permittivity is from r²SCAN in VASP.", "check_against_measurements": {"summary": "Barriers for holes were compared with 18 photoemission values from three groups, mostly of simple oxides on GaN. A change of insulator within one group's values was 0.63 eV off, against 1.03 eV for predicting no change, but among the metal oxides alone it was hardly better than predicting no change. Barriers for electrons failed the same check (1.6 eV off, no better than no change), and oxynitrides, the interface's own dipole and the other properties are unchecked.", "properties": {"barrier for holes": {"bar": "missed, with an error in a change of 0.63 eV, where 0.5 was allowed and predicting no change gives 1.03", "least_change_taken_as_resolved": "0.65 eV"}}, "failed": {"barrier for electrons": "an error in a change of 1.63 eV, against a bar of 0.50 and 1.60 for predicting no change"}}, "known_limit": "Against 12 measured cases on GaN and SiC, ten of this method's conduction edges were within about 0.8 eV, as often high as low. MgO's was about 3 eV too low, and that of an oxide of Al and Ti 1.5 eV too high. So a change in the barrier for electrons between insulators was no better than predicting none.", "caveats": ["By our own rule, a cell is partly crystallised if its cations' strongest Bragg peak is over half a perfect crystal's. Glassy ones have 0.15 to 0.4 of it, and some lie between.", "The hybrid's gaps of these glasses can miss those of real films by about 2 eV either way. Silica's is 9.9 eV against a measured 8.9 (Afanas'ev and Stesmans, 2000), and MgO's barriers on GaN are 2.3 eV for holes and 0.1 for electrons, against a measured 1.2 and 2.8 (Supardan and colleagues, 2019)."], "quench_ps": 13.8, "partly_crystallised": false, "density_g_cm3": 4.249, "optical_permittivity_zz": 3.326, "gap_ev": {"r2scan": 2.336, "hse06": 3.238, "dielectric_dependent_pbe0": 4.363, "dielectric_dependent_pbe0_with_vibrations": 4.291}, "cations": {"Sr": {"anions_around": 5.0, "median_bond_angstrom": 2.501}}, "largest_force_left_ev_angstrom": 0.046, "structure_from_learned_potential": {"lattice_angstrom": [[12.874, 0.0, 0.0], [0.0, 12.874, 0.0], [0.0, 0.0, 12.874]], "sites_fractional": [["Sr", 0.2812, 0.51, 0.598], ["Sr", 0.8789, 0.7469, 0.061], ["O", 0.829, 0.0171, 0.5722], ["Sr", 0.5901, 0.1155, 0.1445], ["Sr", 0.3671, 0.2278, 0.2519], ["O", 0.1978, 0.2008, 0.3559], ["Sr", 0.081, 0.2825, 0.4866], ["Sr", 0.1926, 0.9114, 0.9802], ["O", 0.7762, 0.833, 0.4157], ["O", 0.2038, 0.5785, 0.0067], ["Sr", 0.9383, 0.5022, 0.014], ["O", 0.9561, 0.364, 0.3291], ["Sr", 0.8231, 0.6527, 0.7686], ["Sr", 0.1697, 0.0218, 0.4066], ["O", 0.5099, 0.8341, 0.2904], ["Sr", 0.8401, 0.1495, 0.695], ["O", 0.675, 0.3665, 0.5021], ["Sr", 0.4137, 0.9323, 0.8165], ["Sr", 0.5164, 0.4647, 0.4475], ["O", 0.0679, 0.7362, 0.4493], ["Sr", 0.1575, 0.6221, 0.8266], ["Sr", 0.3802, 0.6621, 0.9986], ["Sr", 0.6283, 0.8287, 0.9134], ["O", 0.4544, 0.5637, 0.1359], ["O", 0.0037, 0.9567, 0.3549], ["O", 0.2214, 0.9349, 0.8025], ["O", 0.217, 0.6092, 0.287], ["O", 0.879, 0.5814, 0.4463], ["Sr", 0.18, 0.397, 0.9722], ["O", 0.6376, 0.5655, 0.3183], ["Sr", 0.3266, 0.2965, 0.7611], ["O", 0.472, 0.1262, 0.4796], ["Sr", 0.6764, 0.8813, 0.2385], ["O", 0.2049, 0.2529, 0.6272], ["Sr", 0.0581, 0.5359, 0.36], ["Sr", 0.0219, 0.6369, 0.591], ["Sr", 0.8574, 0.3959, 0.4944], ["Sr", 0.1389, 0.0987, 0.7299], ["Sr", 0.6125, 0.3654, 0.6701], ["Sr", 0.3097, 0.4727, 0.2092], ["O", 0.6159, 0.9615, 0.7826], ["O", 0.7787, 0.4618, 0.0985], ["Sr", 0.25, 0.7221, 0.4271], ["Sr", 0.0858, 0.2493, 0.2033], ["Sr", 0.0218, 0.9723, 0.1717], ["Sr", 0.3022, 0.158, 0.0007], ["O", 0.1273, 0.9916, 0.5813], ["O", 0.1, 0.4668, 0.5367], ["O", 0.672, 0.6948, 0.6542], ["O", 0.2334, 0.4619, 0.782], ["O", 0.9352, 0.1265, 0.1355], ["O", 0.2062, 0.6778, 0.6483], ["O", 0.6417, 0.9452, 0.0552], ["O", 0.1529, 0.0683, 0.0672], ["O", 0.2992, 0.8974, 0.3783], ["O", 0.8565, 0.8803, 0.174], ["O", 0.9188, 0.7806, 0.6781], ["Sr", 0.486, 0.7147, 0.6647], ["Sr", 0.6095, 0.125, 0.8818], ["Sr", 0.4664, 0.9376, 0.4428], ["O", 0.4264, 0.6311, 0.4943], ["Sr", 0.8228, 0.5194, 0.2689], ["O", 0.6707, 0.0597, 0.3037], ["O", 0.9818, 0.545, 0.8177], ["O", 0.6567, 0.2023, 0.7213], ["Sr", 0.9782, 0.8976, 0.5403], ["Sr", 0.3393, 0.2571, 0.4955], ["Sr", 0.6158, 0.2125, 0.3965], ["O", 0.0072, 0.342, 0.0437], ["Sr", 0.8284, 0.2777, 0.1266], ["Sr", 0.7149, 0.6675, 0.4708], ["O", 0.4074, 0.0871, 0.1345], ["O", 0.9408, 0.2851, 0.6193], ["O", 0.3762, 0.387, 0.3626], ["O", 0.7225, 0.1754, 0.0191], ["O", 0.2595, 0.3105, 0.1176], ["O", 0.0364, 0.824, 0.0106], ["O", 0.4235, 0.1327, 0.8277], ["Sr", 0.4754, 0.6613, 0.2975], ["Sr", 0.1447, 0.692, 0.1343], ["O", 0.2931, 0.8008, 0.0835], ["O", 0.1724, 0.2377, 0.8675], ["Sr", 0.2427, 0.8609, 0.6367], ["O", 0.9524, 0.0595, 0.83], ["Sr", 0.9707, 0.8759, 0.8321], ["O", 0.96, 0.627, 0.1883], ["Sr", 0.5215, 0.0863, 0.6576], ["Sr", 0.0255, 0.1674, 0.9652], ["Sr", 0.3719, 0.9162, 0.1992], ["Sr", 0.7373, 0.8784, 0.6543], ["O", 0.5648, 0.2826, 0.2337], ["O", 0.8096, 0.7878, 0.8927], ["O", 0.4321, 0.8978, 0.6286], ["O", 0.4624, 0.7533, 0.854], ["Sr", 0.828, 0.0189, 0.3863], ["Sr", 0.0679, 0.3798, 0.7226], ["O", 0.4368, 0.376, 0.6182], ["Sr", 0.5968, 0.4499, 0.1591], ["Sr", 0.8116, 0.0143, 0.0303], ["Sr", 0.9316, 0.7727, 0.3287]]}, "structure_after_r2scan": {"lattice_angstrom": [[12.597, -0.547, 0.587], [-0.547, 12.59, 0.358], [0.587, 0.358, 12.831]], "sites_fractional": [["Sr", 0.2875, 0.4861, 0.5927], ["Sr", 0.8555, 0.7092, 0.1365], ["O", 0.7557, 0.0424, 0.6145], ["Sr", 0.6382, 0.12, 0.1351], ["Sr", 0.3568, 0.1882, 0.2394], ["O", 0.1956, 0.2102, 0.3625], ["Sr", 0.0932, 0.2642, 0.515], ["Sr", 0.156, 0.8786, 0.9851], ["O", 0.7471, 0.8297, 0.4201], ["O", 0.1749, 0.5732, 0.0121], ["Sr", 0.9799, 0.5567, 0.9631], ["O", 0.9746, 0.3794, 0.3607], ["Sr", 0.8196, 0.6515, 0.7189], ["Sr", 0.1587, 0.0108, 0.3959], ["O", 0.4723, 0.8196, 0.3031], ["Sr", 0.7992, 0.1639, 0.7647], ["O", 0.7041, 0.3946, 0.479], ["Sr", 0.389, 0.9071, 0.7955], ["Sr", 0.5313, 0.4544, 0.4331], ["O", 0.1315, 0.7906, 0.4598], ["Sr", 0.2169, 0.6487, 0.8132], ["Sr", 0.3557, 0.6468, 0.0159], ["Sr", 0.5825, 0.7933, 0.9228], ["O", 0.4619, 0.5477, 0.1222], ["O", 0.9674, 0.9936, 0.3829], ["O", 0.1854, 0.8758, 0.7946], ["O", 0.2396, 0.591, 0.2911], ["O", 0.8884, 0.5955, 0.5339], ["Sr", 0.1793, 0.3915, 0.9698], ["O", 0.6606, 0.5755, 0.2899], ["Sr", 0.347, 0.298, 0.7633], ["O", 0.5075, 0.1406, 0.4954], ["Sr", 0.6661, 0.871, 0.249], ["O", 0.2233, 0.2694, 0.6381], ["Sr", 0.0649, 0.5485, 0.3881], ["Sr", 0.0612, 0.6458, 0.6083], ["Sr", 0.8853, 0.398, 0.5358], ["Sr", 0.1797, 0.0859, 0.7519], ["Sr", 0.6163, 0.3955, 0.6576], ["Sr", 0.3207, 0.4364, 0.227], ["O", 0.5845, 0.9498, 0.8095], ["O", 0.8218, 0.5112, 0.0897], ["Sr", 0.3008, 0.7236, 0.4109], ["Sr", 0.0704, 0.2662, 0.2408], ["Sr", 0.9648, 0.0082, 0.1908], ["Sr", 0.2777, 0.146, 0.005], ["O", 0.1455, 0.04, 0.5775], ["O", 0.0951, 0.4627, 0.5595], ["O", 0.6482, 0.6548, 0.6477], ["O", 0.2512, 0.4636, 0.7879], ["O", 0.94, 0.1875, 0.1398], ["O", 0.2571, 0.6755, 0.6238], ["O", 0.5961, 0.9148, 0.0661], ["O", 0.1167, 0.0373, 0.0585], ["O", 0.3402, 0.0137, 0.3224], ["O", 0.8277, 0.8964, 0.1341], ["O", 0.9082, 0.8232, 0.6411], ["Sr", 0.4603, 0.6991, 0.6383], ["Sr", 0.55, 0.1089, 0.9085], ["Sr", 0.4805, 0.9687, 0.4237], ["O", 0.4364, 0.6043, 0.4672], ["Sr", 0.8276, 0.4717, 0.2814], ["O", 0.6489, 0.0492, 0.3112], ["O", 0.0019, 0.6331, 0.7875], ["O", 0.6242, 0.2355, 0.7541], ["Sr", 0.9545, 0.0165, 0.6252], ["Sr", 0.3513, 0.2252, 0.4947], ["Sr", 0.6306, 0.238, 0.3709], ["O", 0.992, 0.3645, 0.9306], ["Sr", 0.8345, 0.3067, 0.053], ["Sr", 0.7161, 0.6443, 0.4671], ["O", 0.4504, 0.1188, 0.0829], ["O", 0.9419, 0.2536, 0.6502], ["O", 0.4416, 0.3349, 0.3307], ["O", 0.7496, 0.147, 0.9629], ["O", 0.2426, 0.2996, 0.1222], ["O", 0.0102, 0.7463, 0.0174], ["O", 0.3729, 0.1003, 0.8237], ["Sr", 0.4886, 0.6444, 0.2771], ["Sr", 0.1321, 0.6788, 0.1592], ["O", 0.2863, 0.8037, 0.0811], ["O", 0.1759, 0.2272, 0.8747], ["Sr", 0.2269, 0.8694, 0.6069], ["O", 0.9519, 0.0254, 0.8212], ["Sr", 0.9712, 0.8239, 0.8276], ["O", 0.9557, 0.6465, 0.2745], ["Sr", 0.563, 0.0858, 0.6552], ["Sr", 0.0051, 0.1528, 0.9583], ["Sr", 0.4097, 0.9247, 0.1616], ["Sr", 0.7112, 0.8612, 0.6823], ["O", 0.6859, 0.3022, 0.1928], ["O", 0.7662, 0.7873, 0.8561], ["O", 0.4264, 0.8903, 0.6079], ["O", 0.4137, 0.7219, 0.8416], ["Sr", 0.7835, 0.0159, 0.4294], ["Sr", 0.0766, 0.3578, 0.7481], ["O", 0.4482, 0.377, 0.6013], ["Sr", 0.6282, 0.4673, 0.1353], ["Sr", 0.7799, 0.9549, 0.9674], ["Sr", 0.9412, 0.7969, 0.4374]]}, "run_times": ["r²SCAN and HSE06 on the channel's crystal in our DFT code (4 atoms): 11 s on 16 vCPUs (Intel Xeon).", "melt and quench of the insulator on the channel with PET-MAD, 10 runs (283 atoms): 1,301 to 3,777 s each on 16 vCPUs (AMD EPYC).", "r²SCAN relaxation of the stack in our DFT code, 10 runs (373 atoms): 446 to 1,446 s each on 16 vCPUs (AMD EPYC, Intel Xeon).", "melt, quench and vibrations of the glass with PET-MAD, on its energy's gradient, 6 runs (100 atoms): 2,763 to 3,463 s each on 4 vCPUs (AMD EPYC).", "r²SCAN relaxation of the glass in our DFT code, 6 runs (100 atoms): 162 to 831 s each on 16 vCPUs (AMD EPYC, Intel Xeon).", "levels of the glass in our DFT code, once with HSE06 and twice with dielectric-dependent PBE0, 6 runs (100 atoms): 266 to 469 s each on 16 vCPUs (AMD EPYC, Intel Xeon)."]}